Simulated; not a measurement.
{"formula": "ScCuSi", "space_group": "P2_1/m", "property": "plasma frequency and Fermi velocity", "method": {"name": "r²SCAN", "program": "The DFT code and BoltzTraP2 26.3.1", "known_error": "In our tests on 28 metals, its plasma frequencies missed the measured ones by 13% in the median and were mostly too high, most of all in the magnets Fe and FeSn, at 1.7 and 2.6 times the measured."}, "notes": ["BoltzTraP2 interpolated the bands from 11609 irreducible k-points. The sums over the Fermi surface are at 300 K, without spin–orbit coupling. The plasma frequency is Drude's, unscreened. All electrons are taken to have one mean free path λ, which isn't calculated. Correlations that make electrons heavier are left out."], "caution": "Some of these results are doubtful; see the notes after them.", "values": {"plasma_frequency_eV": 1.41, "rms_fermi_velocity_1e5_m_per_s": 3.02, "resistivity_times_mean_free_path_1e-16_ohm_m2": 80.9, "lowest_plasma_frequency_eV": 0.99, "highest_plasma_frequency_eV": 1.82, "resistivity_times_mean_free_path_along_best_axis_1e-16_ohm_m2": 52.7, "resistivity_times_mean_free_path_along_worst_axis_1e-16_ohm_m2": 142}, "structure": {"cell": {"a": 6.44, "b": 3.952, "c": 10.931, "beta": 90.05}, "sites": [["Sc", "2e", 0.0022, 0.25, 0.198], ["Sc", "2e", 0.5067, 0.25, 0.1286], ["Sc", "2e", 0.663, 0.25, 0.423], ["Cu", "2e", 0.0077, 0.25, 0.5896], ["Cu", "2e", 0.1577, 0.25, 0.9578], ["Cu", "2e", 0.6569, 0.25, 0.7058], ["Si", "2e", 0.2332, 0.25, 0.4068], ["Si", "2e", 0.2792, 0.25, 0.7479], ["Si", "2e", 0.7741, 0.25, 0.9258]], "relaxed_in": "r²SCAN", "starting_structure": "a calculated one from the Alexandria database"}, "ground_state": {"method": "r²SCAN", "program": "dft", "energy_above_hull_meV_per_atom": 0, "magnetic_order": "none"}, "notes_on_the_results": {"notes": ["The plasma frequency is 1.82 eV along b, 1.29 at 4° from c and 0.99 at 4° from the normal to the bc plane, with a root mean square of 1.41. On their own k-mesh, these sums have 0.13 states per eV and atom at the Fermi level.", "The resistivity times λ is 52.7 × 10⁻¹⁶ Ω m² along b, 90.5 at 16° from the normal to the ab plane and 142 at 16° from a, with a harmonic mean of 80.9.", "In this method it has few carriers, whose number rests on a slight overlap of the bands, so these figures are only rough."]}, "run_times": {"this_property": ["r²SCAN single point with band energies, 29 runs (18 atoms, 160 k-points): from 14 s (bands at 320 k-points) to 96 s (bands at 830 k-points) on 16 vCPUs, summing to 26 min.", "BoltzTraP2, band interpolation and Boltzmann transport, 4 runs (18 atoms): from 3 s (7 bands, 72 irreducible k-points) to 12 s (8 bands, 1,464 irreducible k-points) on 4 vCPUs (AMD EPYC), summing to 22 s.", "BoltzTraP2, band interpolation and Boltzmann transport, 2 runs (18 atoms, 8 bands): 39 s (4,114 irreducible k-points) and 6.6 min (11,609 irreducible k-points) on 32 vCPUs.", "Together these used 11 vCPU-hours."]}}